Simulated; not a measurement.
{"material": "amorphous Ga₀.₉Hf₀.₁O₁.₅₅ on 4H-SiC", "family": "amorphous insulators on GaN and silicon carbide", "design": {"channel": "4H-SiC", "host": "Ga", "guest": "Hf", "share": 0.1, "nitrogen": 0}, "what": "one periodic stack of amorphous Ga₀.₉Hf₀.₁O₁.₅₅ and 4H-SiC(0001), with two interfaces", "formula": "Ga40Hf4C120H24O80Si120", "method": "Quenched from the melt with the learned potential PET-MAD, and partly relaxed in r²SCAN with the channel's inner planes held. The barriers use this stack's line-up, HSE06 edges for the channel, and dielectric-dependent PBE0 edges for the vibrating glass. The channel is two mirrored halves, whose backs are capped with hydrogen and face each other across a gap.", "check_against_measurements": {"summary": "Barriers for holes were compared with 18 photoemission values from three groups, mostly of simple oxides on GaN. A change of insulator within one group's values was 0.63 eV off, against 1.03 eV for predicting no change, but among the metal oxides alone it was hardly better than predicting no change. Barriers for electrons failed the same check (1.6 eV off, no better than no change), and oxynitrides, the interface's own dipole and the other properties are unchecked.", "properties": {"barrier for holes": {"bar": "missed, with an error in a change of 0.63 eV, where 0.5 was allowed and predicting no change gives 1.03", "least_change_taken_as_resolved": "0.65 eV"}}, "failed": {"barrier for electrons": "an error in a change of 1.63 eV, against a bar of 0.50 and 1.60 for predicting no change"}}, "known_limit": "Against 12 measured cases on GaN and SiC, ten of this method's conduction edges were within about 0.8 eV, as often high as low. MgO's was about 3 eV too low, and that of an oxide of Al and Ti 1.5 eV too high. So a change in the barrier for electrons between insulators was no better than predicting none.", "caveats": ["By our own rule, a cell is partly crystallised if its cations' strongest Bragg peak is over half a perfect crystal's. Glassy ones have 0.15 to 0.4 of it, and some lie between.", "The hybrid's gaps of these glasses can miss those of real films by about 2 eV either way. Silica's is 9.9 eV against a measured 8.9 (Afanas'ev and Stesmans, 2000), and MgO's barriers on GaN are 2.3 eV for holes and 0.1 for electrons, against a measured 1.2 and 2.8 (Supardan and colleagues, 2019)."], "quench_ps": 13.8, "partly_crystallised": false, "strongest_bragg_peak_of_the_cations": 0.24, "barriers_ev": {"electrons": -1.086, "holes": 2.821}, "r2scan_gap_at_one_k_point_ev": 1.564, "largest_force_left_ev_angstrom": 0.127, "structure_from_learned_potential": {"lattice_angstrom": [[9.228, 5.328, 0.0], [-9.228, 5.328, 0.0], [0.0, 0.0, 45.261]], "sites_fractional": [["Si", 0.0043, 0.5058, 0.6053], ["Si", 0.1655, 0.8356, 0.6065], ["Si", 0.9988, 0.0014, 0.6091], ["Si", 0.1757, 0.3371, 0.6081], ["Si", 0.3327, 0.6691, 0.6059], ["Si", 0.3396, 0.1737, 0.6058], ["Si", 0.5041, 0.5065, 0.6049], ["Si", 0.6677, 0.8348, 0.6049], ["Si", 0.501, 0.0061, 0.6047], ["Si", 0.6726, 0.34, 0.6042], ["Si", 0.8359, 0.6712, 0.6055], ["Si", 0.8327, 0.1672, 0.6069], ["C", 0.1682, 0.6709, 0.5912], ["C", 0.3338, 0.0037, 0.5923], ["C", 0.1682, 0.1676, 0.5936], ["C", 0.3359, 0.5033, 0.5917], ["C", 0.5006, 0.8374, 0.5921], ["C", 0.5042, 0.339, 0.5911], ["C", 0.6691, 0.67, 0.5911], ["C", 0.8352, 0.0027, 0.5923], ["C", 0.669, 0.1706, 0.5911], ["C", 0.8377, 0.5051, 0.5912], ["C", 0.0008, 0.8379, 0.5923], ["C", 0.0039, 0.3348, 0.5939], ["Si", 0.1667, 0.6674, 0.55], ["Si", 0.3331, 0.0005, 0.5502], ["Si", 0.1664, 0.1665, 0.551], ["Si", 0.3333, 0.5001, 0.5502], ["Si", 0.4999, 0.834, 0.5501], ["Si", 0.5004, 0.3342, 0.5497], ["Si", 0.667, 0.6672, 0.5497], ["Si", 0.8342, 0.0006, 0.5505], ["Si", 0.6672, 0.1671, 0.5497], ["Si", 0.8343, 0.5011, 0.5498], ["Si", 0.0001, 0.8346, 0.5505], ["Si", 0.0009, 0.3332, 0.551], ["C", 0.1667, 0.5, 0.5361], ["C", 0.3333, 0.8333, 0.5361], ["C", 0.1667, 1.0, 0.5361], ["C", 0.3333, 0.3333, 0.5361], ["C", 0.5, 0.6667, 0.5361], ["C", 0.5, 0.1667, 0.5361], ["C", 0.6667, 0.5, 0.5361], ["C", 0.8333, 0.8333, 0.5361], ["C", 0.6667, 1.0, 0.5361], ["C", 0.8333, 0.3333, 0.5361], ["C", 0.0, 0.6667, 0.5361], ["C", 0.0, 0.1667, 0.5361], ["Si", 0.1667, 0.5, 0.4942], ["Si", 0.3333, 0.8333, 0.4942], ["Si", 0.1667, 1.0, 0.4942], ["Si", 0.3333, 0.3333, 0.4942], ["Si", 0.5, 0.6667, 0.4942], ["Si", 0.5, 0.1667, 0.4942], ["Si", 0.6667, 0.5, 0.4942], ["Si", 0.8333, 0.8333, 0.4942], ["Si", 0.6667, 1.0, 0.4942], ["Si", 0.8333, 0.3333, 0.4942], ["Si", 0.0, 0.6667, 0.4942], ["Si", 0.0, 0.1667, 0.4942], ["C", 0.1667, 0.6667, 0.4803], ["C", 0.3333, 0.0, 0.4803], ["C", 0.1667, 0.1667, 0.4803], ["C", 0.3333, 0.5, 0.4803], ["C", 0.5, 0.8333, 0.4803], ["C", 0.5, 0.3333, 0.4803], ["C", 0.6667, 0.6667, 0.4803], ["C", 0.8333, 0.0, 0.4803], ["C", 0.6667, 0.1667, 0.4803], ["C", 0.8333, 0.5, 0.4803], ["C", 0.0, 0.8333, 0.4803], ["C", 0.0, 0.3333, 0.4803], ["Si", 0.1667, 0.6667, 0.4386], ["Si", 0.3333, 0.0, 0.4386], ["Si", 0.1667, 0.1667, 0.4386], ["Si", 0.3333, 0.5, 0.4386], ["Si", 0.5, 0.8333, 0.4386], ["Si", 0.5, 0.3333, 0.4386], ["Si", 0.6667, 0.6667, 0.4386], ["Si", 0.8333, 0.0, 0.4386], ["Si", 0.6667, 0.1667, 0.4386], ["Si", 0.8333, 0.5, 0.4386], ["Si", 0.0, 0.8333, 0.4386], ["Si", 0.0, 0.3333, 0.4386], ["C", 1.0, 0.5, 0.4248], ["C", 0.1667, 0.8333, 0.4248], ["C", 0.0, 0.0, 0.4248], ["C", 0.1667, 0.3333, 0.4248], ["C", 0.3333, 0.6667, 0.4248], ["C", 0.3333, 0.1667, 0.4248], ["C", 0.5, 0.5, 0.4248], ["C", 0.6667, 0.8333, 0.4248], ["C", 0.5, 1.0, 0.4248], ["C", 0.6667, 0.3333, 0.4248], ["C", 0.8333, 0.6667, 0.4248], ["C", 0.8333, 0.1667, 0.4248], ["Si", 1.0, 0.5, 0.383], ["Si", 0.1667, 0.8333, 0.383], ["Si", 0.0, 0.0, 0.383], ["Si", 0.1667, 0.3333, 0.383], ["Si", 0.3333, 0.6667, 0.383], ["Si", 0.3333, 0.1667, 0.383], ["Si", 0.5, 0.5, 0.383], ["Si", 0.6667, 0.8333, 0.383], ["Si", 0.5, 1.0, 0.383], ["Si", 0.6667, 0.3333, 0.383], ["Si", 0.8333, 0.6667, 0.383], ["Si", 0.8333, 0.1667, 0.383], ["C", 0.1667, 0.6667, 0.369], ["C", 0.3333, 0.0, 0.369], ["C", 0.1667, 0.1667, 0.369], ["C", 0.3333, 0.5, 0.369], ["C", 0.5, 0.8333, 0.369], ["C", 0.5, 0.3333, 0.369], ["C", 0.6667, 0.6667, 0.369], ["C", 0.8333, 0.0, 0.369], ["C", 0.6667, 0.1667, 0.369], ["C", 0.8333, 0.5, 0.369], ["C", 0.0, 0.8333, 0.369], ["C", 0.0, 0.3333, 0.369], ["H", 0.1667, 0.6667, 0.3454], ["H", 0.3333, 0.0, 0.3454], ["H", 0.1667, 0.1667, 0.3454], ["H", 0.3333, 0.5, 0.3454], ["H", 0.5, 0.8333, 0.3454], ["H", 0.5, 0.3333, 0.3454], ["H", 0.6667, 0.6667, 0.3454], ["H", 0.8333, 0.0, 0.3454], ["H", 0.6667, 0.1667, 0.3454], ["H", 0.8333, 0.5, 0.3454], ["H", 0.0, 0.8333, 0.3454], ["H", 0.0, 0.3333, 0.3454], ["Si", 0.9985, 0.501, 0.0001], ["Si", 0.1659, 0.8331, 0.002], ["Si", 0.9959, 0.997, 0.9976], ["Si", 0.1637, 0.3326, 0.9979], ["Si", 0.3302, 0.6662, 1.0], ["Si", 0.332, 0.1656, 0.9995], ["Si", 0.4992, 0.505, 0.9992], ["Si", 0.6646, 0.8355, 0.9992], ["Si", 0.4988, 0.0002, 0.0007], ["Si", 0.6659, 0.3385, 0.0019], ["Si", 0.8319, 0.6697, 0.9998], ["Si", 0.8316, 0.1715, 0.9975], ["C", 0.1651, 0.6657, 0.0145], ["C", 0.3339, 0.0014, 0.0147], ["C", 0.1638, 0.1648, 0.0121], ["C", 0.3308, 0.4989, 0.0132], ["C", 0.4992, 0.8341, 0.0137], ["C", 0.4974, 0.3363, 0.0136], ["C", 0.6654, 0.6703, 0.0138], ["C", 0.8311, 0.0032, 0.012], ["C", 0.6662, 0.1695, 0.0137], ["C", 0.8324, 0.5035, 0.0142], ["C", 0.9977, 0.8341, 0.014], ["C", 0.9978, 0.3326, 0.0131], ["Si", 0.1664, 0.666, 0.0558], ["Si", 0.3337, 0.0005, 0.0559], ["Si", 0.1658, 0.1661, 0.0546], ["Si", 0.3327, 0.4993, 0.0551], ["Si", 0.5001, 0.8334, 0.0555], ["Si", 0.4992, 0.334, 0.0555], ["Si", 0.6664, 0.6676, 0.0554], ["Si", 0.8331, 0.0009, 0.0546], ["Si", 0.6671, 0.1672, 0.0555], ["Si", 0.8334, 0.501, 0.0557], ["Si", 0.9992, 0.8336, 0.0555], ["Si", 0.9995, 0.3326, 0.055], ["C", 0.1667, 0.5, 0.0694], ["C", 0.3333, 0.8333, 0.0694], ["C", 0.1667, 1.0, 0.0694], ["C", 0.3333, 0.3333, 0.0694], ["C", 0.5, 0.6667, 0.0694], ["C", 0.5, 0.1667, 0.0694], ["C", 0.6667, 0.5, 0.0694], ["C", 0.8333, 0.8333, 0.0694], ["C", 0.6667, 1.0, 0.0694], ["C", 0.8333, 0.3333, 0.0694], ["C", 0.0, 0.6667, 0.0694], ["C", 0.0, 0.1667, 0.0694], ["Si", 0.1667, 0.5, 0.1113], ["Si", 0.3333, 0.8333, 0.1113], ["Si", 0.1667, 1.0, 0.1113], ["Si", 0.3333, 0.3333, 0.1113], ["Si", 0.5, 0.6667, 0.1113], ["Si", 0.5, 0.1667, 0.1113], ["Si", 0.6667, 0.5, 0.1113], ["Si", 0.8333, 0.8333, 0.1113], ["Si", 0.6667, 1.0, 0.1113], ["Si", 0.8333, 0.3333, 0.1113], ["Si", 0.0, 0.6667, 0.1113], ["Si", 0.0, 0.1667, 0.1113], ["C", 0.1667, 0.6667, 0.1252], ["C", 0.3333, 0.0, 0.1252], ["C", 0.1667, 0.1667, 0.1252], ["C", 0.3333, 0.5, 0.1252], ["C", 0.5, 0.8333, 0.1252], ["C", 0.5, 0.3333, 0.1252], ["C", 0.6667, 0.6667, 0.1252], ["C", 0.8333, 0.0, 0.1252], ["C", 0.6667, 0.1667, 0.1252], ["C", 0.8333, 0.5, 0.1252], ["C", 0.0, 0.8333, 0.1252], ["C", 0.0, 0.3333, 0.1252], ["Si", 0.1667, 0.6667, 0.1669], ["Si", 0.3333, 0.0, 0.1669], ["Si", 0.1667, 0.1667, 0.1669], ["Si", 0.3333, 0.5, 0.1669], ["Si", 0.5, 0.8333, 0.1669], ["Si", 0.5, 0.3333, 0.1669], ["Si", 0.6667, 0.6667, 0.1669], ["Si", 0.8333, 0.0, 0.1669], ["Si", 0.6667, 0.1667, 0.1669], ["Si", 0.8333, 0.5, 0.1669], ["Si", 0.0, 0.8333, 0.1669], ["Si", 0.0, 0.3333, 0.1669], ["C", 1.0, 0.5, 0.1807], ["C", 0.1667, 0.8333, 0.1807], ["C", 0.0, 0.0, 0.1807], ["C", 0.1667, 0.3333, 0.1807], ["C", 0.3333, 0.6667, 0.1807], ["C", 0.3333, 0.1667, 0.1807], ["C", 0.5, 0.5, 0.1807], ["C", 0.6667, 0.8333, 0.1807], ["C", 0.5, 1.0, 0.1807], ["C", 0.6667, 0.3333, 0.1807], ["C", 0.8333, 0.6667, 0.1807], ["C", 0.8333, 0.1667, 0.1807], ["Si", 1.0, 0.5, 0.2225], ["Si", 0.1667, 0.8333, 0.2225], ["Si", 0.0, 0.0, 0.2225], ["Si", 0.1667, 0.3333, 0.2225], ["Si", 0.3333, 0.6667, 0.2225], ["Si", 0.3333, 0.1667, 0.2225], ["Si", 0.5, 0.5, 0.2225], ["Si", 0.6667, 0.8333, 0.2225], ["Si", 0.5, 1.0, 0.2225], ["Si", 0.6667, 0.3333, 0.2225], ["Si", 0.8333, 0.6667, 0.2225], ["Si", 0.8333, 0.1667, 0.2225], ["C", 0.1667, 0.6667, 0.2365], ["C", 0.3333, 0.0, 0.2365], ["C", 0.1667, 0.1667, 0.2365], ["C", 0.3333, 0.5, 0.2365], ["C", 0.5, 0.8333, 0.2365], ["C", 0.5, 0.3333, 0.2365], ["C", 0.6667, 0.6667, 0.2365], ["C", 0.8333, 0.0, 0.2365], ["C", 0.6667, 0.1667, 0.2365], ["C", 0.8333, 0.5, 0.2365], ["C", 0.0, 0.8333, 0.2365], ["C", 0.0, 0.3333, 0.2365], ["H", 0.1667, 0.6667, 0.2601], ["H", 0.3333, 0.0, 0.2601], ["H", 0.1667, 0.1667, 0.2601], ["H", 0.3333, 0.5, 0.2601], ["H", 0.5, 0.8333, 0.2601], ["H", 0.5, 0.3333, 0.2601], ["H", 0.6667, 0.6667, 0.2601], ["H", 0.8333, 0.0, 0.2601], ["H", 0.6667, 0.1667, 0.2601], ["H", 0.8333, 0.5, 0.2601], ["H", 0.0, 0.8333, 0.2601], ["H", 0.0, 0.3333, 0.2601], ["O", 0.1636, 0.8396, 0.6419], ["Ga", 0.0249, 0.8398, 0.7639], ["O", 0.321, 0.0449, 0.9042], ["O", 0.9612, 0.3069, 0.7915], ["O", 0.8185, 0.1777, 0.9601], ["Hf", 0.545, 0.205, 0.8839], ["Ga", 0.534, 0.1855, 0.6632], ["O", 0.4399, 0.5262, 0.8562], ["O", 0.8026, 0.9734, 0.91], ["O", 0.9799, 0.9783, 0.9619], ["Ga", 0.8537, 0.6426, 0.8952], ["Ga", 0.7705, 0.9264, 0.8707], ["Hf", 0.1721, 0.8624, 0.9253], ["O", 0.5811, 0.4742, 0.8117], ["O", 0.517, 0.5698, 0.7442], ["Ga", 0.8031, 0.2936, 0.7726], ["Ga", 0.2024, 0.5595, 0.6701], ["O", 0.511, 0.0212, 0.6419], ["Ga", 0.4065, 0.4075, 0.8898], ["O", 0.2962, 0.5008, 0.7987], ["Ga", 0.5063, 0.1742, 0.9472], ["O", 0.2111, 0.233, 0.7043], ["O", 0.5188, 0.3502, 0.9134], ["O", 0.3268, 0.6678, 0.6412], ["O", 0.9829, 0.832, 0.9104], ["O", 0.0091, 0.5161, 0.6415], ["O", 0.2086, 0.3461, 0.6439], ["O", 0.1269, 0.0369, 0.7632], ["O", 0.59, 0.4752, 0.6937], ["O", 0.6548, 0.218, 0.8025], ["Ga", 0.0653, 0.2792, 0.7088], ["O", 0.9917, 0.4986, 0.9648], ["O", 0.3711, 0.1986, 0.642], ["O", 0.5897, 0.8225, 0.8534], ["O", 0.1562, 0.3253, 0.9624], ["O", 0.9645, 0.6383, 0.8633], ["O", 0.3534, 0.5215, 0.9133], ["Ga", 0.9783, 0.2447, 0.8299], ["O", 0.6971, 0.8793, 0.7494], ["Ga", 0.8383, 0.8417, 0.9369], ["Ga", 0.4414, 0.8224, 0.8761], ["O", 0.2044, 0.2585, 0.8963], ["O", 0.5745, 0.6961, 0.798], ["O", 0.0932, 0.7179, 0.7505], ["Ga", 0.3383, 0.5465, 0.7311], ["O", 0.509, 0.01, 0.964], ["Ga", 0.6974, 0.7227, 0.7318], ["O", 0.8008, 0.4198, 0.7449], ["O", 0.9119, 0.5865, 0.6904], ["O", 0.3981, 0.25, 0.8608], ["Ga", 0.6556, 0.9818, 0.6587], ["Ga", 0.0909, 0.56, 0.8788], ["O", 0.1436, 0.4058, 0.7419], ["Ga", 0.534, 0.2925, 0.8238], ["Ga", 0.5372, 0.812, 0.7745], ["Ga", 0.4999, 0.0931, 0.7727], ["O", 0.334, 0.6683, 0.9646], ["O", 0.8018, 0.7745, 0.8529], ["Ga", 0.1769, 0.0638, 0.8079], ["O", 0.5063, 0.0156, 0.8615], ["Ga", 0.6818, 0.6299, 0.6661], ["O", 0.6714, 0.3219, 0.8536], ["O", 0.5144, 0.5138, 0.6417], ["Ga", 0.7239, 0.0286, 0.7234], ["Ga", 0.0784, 0.7648, 0.6766], ["O", 0.5894, 0.9546, 0.6953], ["Ga", 0.6245, 0.053, 0.8283], ["Ga", 0.878, 0.3714, 0.9368], ["Ga", 0.6246, 0.3411, 0.7177], ["Ga", 0.9239, 0.5978, 0.7306], ["Ga", 0.6635, 0.0049, 0.9354], ["O", 0.0192, 0.3963, 0.9084], ["O", 0.6611, 0.344, 0.9649], ["O", 0.6604, 0.8378, 0.9611], ["Hf", 0.301, 0.1565, 0.7358], ["O", 0.506, 0.8366, 0.9146], ["O", 0.1113, 0.1988, 0.8124], ["O", 0.0723, 0.9034, 0.7008], ["O", 0.6851, 0.1285, 0.7513], ["Hf", 0.3676, 0.3517, 0.6725], ["O", 0.8181, 0.6694, 0.9635], ["Ga", 0.467, 0.6714, 0.9394], ["O", 0.5123, 0.2613, 0.7512], ["O", 0.1127, 0.9937, 0.8508], ["O", 0.7595, 0.7838, 0.6932], ["O", 0.7029, 0.2659, 0.6908], ["O", 0.812, 0.1541, 0.643], ["O", 0.3493, 0.9861, 0.7446], ["O", 0.1712, 0.8347, 0.9667], ["O", 0.3787, 0.7235, 0.7478], ["O", 0.5114, 0.9418, 0.7963], ["O", 0.6378, 0.162, 0.919], ["O", 0.278, 0.6803, 0.8573], ["Ga", 0.152, 0.3315, 0.7795], ["O", 0.6629, 0.8299, 0.6411], ["Ga", 0.8653, 0.4028, 0.6695], ["O", 0.5138, 0.5249, 0.9626], ["Ga", 0.1665, 0.3706, 0.9242], ["O", 0.344, 0.1594, 0.9635], ["O", 0.8454, 0.7065, 0.7488], ["O", 0.3126, 0.3151, 0.765], ["O", 0.4294, 0.2046, 0.6955], ["O", 0.6821, 0.3445, 0.6406], ["Ga", 0.9853, 0.7981, 0.8424], ["Ga", 0.2736, 0.8006, 0.7311], ["Ga", 0.2824, 0.5285, 0.8381], ["O", 0.3349, 0.5187, 0.6915], ["O", 0.3771, 0.1292, 0.8043], ["O", 0.031, 0.4002, 0.6866], ["O", 0.1725, 0.7043, 0.907], ["O", 0.0444, 0.8515, 0.8046], ["O", 0.8087, 0.0882, 0.8436], ["Ga", 0.2241, 0.1135, 0.8796], ["O", 0.8329, 0.6734, 0.6415], ["O", 0.2122, 0.7176, 0.6944], ["Ga", 0.9468, 0.9543, 0.6841], ["O", 0.7018, 0.6628, 0.9128], ["Ga", 0.6613, 0.505, 0.9402], ["Ga", 0.6091, 0.6595, 0.8359], ["Ga", 0.4673, 0.4908, 0.783], ["O", 0.0886, 0.4153, 0.8504], ["O", 0.9914, 0.0038, 0.6451], ["O", 0.8054, 0.4777, 0.9168], ["O", 0.9116, 0.0885, 0.7075]]}, "structure_after_r2scan": {"lattice_angstrom": [[9.228, 5.328, 0.0], [-9.228, 5.328, 0.0], [0.0, 0.0, 45.261]], "sites_fractional": [["Si", 0.0035, 0.5021, 0.6052], ["Si", 0.1648, 0.8317, 0.6063], ["Si", 0.997, 0.9981, 0.6086], ["Si", 0.1744, 0.3338, 0.6074], ["Si", 0.3314, 0.6647, 0.6062], ["Si", 0.3369, 0.1692, 0.6049], ["Si", 0.5045, 0.5025, 0.6058], ["Si", 0.6677, 0.8344, 0.6051], ["Si", 0.499, 0.001, 0.6039], ["Si", 0.6695, 0.3359, 0.604], ["Si", 0.8371, 0.6692, 0.6052], ["Si", 0.8318, 0.1663, 0.6062], ["C", 0.1673, 0.6673, 0.5913], ["C", 0.3324, 0.0001, 0.592], ["C", 0.1664, 0.1645, 0.5933], ["C", 0.3367, 0.5004, 0.5921], ["C", 0.499, 0.8332, 0.592], ["C", 0.5026, 0.3358, 0.5912], ["C", 0.6691, 0.668, 0.592], ["C", 0.8346, 0.0019, 0.5922], ["C", 0.6674, 0.1677, 0.591], ["C", 0.8363, 0.5017, 0.5915], ["C", 0.0007, 0.8357, 0.5922], ["C", 0.0032, 0.3326, 0.5936], ["Si", 0.1666, 0.6667, 0.55], ["Si", 0.3326, 0.9997, 0.55], ["Si", 0.166, 0.1658, 0.5507], ["Si", 0.3339, 0.4998, 0.5503], ["Si", 0.4994, 0.833, 0.5501], ["Si", 0.5003, 0.334, 0.5497], ["Si", 0.6669, 0.6667, 0.55], ["Si", 0.834, 0.0006, 0.5503], ["Si", 0.667, 0.1667, 0.5495], ["Si", 0.8341, 0.5005, 0.5498], ["Si", 0.0, 0.8341, 0.5503], ["Si", 0.0009, 0.3328, 0.5506], ["C", 0.1667, 0.5, 0.5361], ["C", 0.3333, 0.8333, 0.5361], ["C", 0.1667, 1.0, 0.5361], ["C", 0.3333, 0.3333, 0.5361], ["C", 0.5, 0.6667, 0.5361], ["C", 0.5, 0.1667, 0.5361], ["C", 0.6667, 0.5, 0.5361], ["C", 0.8333, 0.8333, 0.5361], ["C", 0.6667, 1.0, 0.5361], ["C", 0.8333, 0.3333, 0.5361], ["C", 0.0, 0.6667, 0.5361], ["C", 0.0, 0.1667, 0.5361], ["Si", 0.1667, 0.5, 0.4942], ["Si", 0.3333, 0.8333, 0.4942], ["Si", 0.1667, 1.0, 0.4942], ["Si", 0.3333, 0.3333, 0.4942], ["Si", 0.5, 0.6667, 0.4942], ["Si", 0.5, 0.1667, 0.4942], ["Si", 0.6667, 0.5, 0.4942], ["Si", 0.8333, 0.8333, 0.4942], ["Si", 0.6667, 1.0, 0.4942], ["Si", 0.8333, 0.3333, 0.4942], ["Si", 0.0, 0.6667, 0.4942], ["Si", 0.0, 0.1667, 0.4942], ["C", 0.1667, 0.6667, 0.4803], ["C", 0.3333, 0.0, 0.4803], ["C", 0.1667, 0.1667, 0.4803], ["C", 0.3333, 0.5, 0.4803], ["C", 0.5, 0.8333, 0.4803], ["C", 0.5, 0.3333, 0.4803], ["C", 0.6667, 0.6667, 0.4803], ["C", 0.8333, 0.0, 0.4803], ["C", 0.6667, 0.1667, 0.4803], ["C", 0.8333, 0.5, 0.4803], ["C", 0.0, 0.8333, 0.4803], ["C", 0.0, 0.3333, 0.4803], ["Si", 0.1667, 0.6667, 0.4386], ["Si", 0.3333, 0.0, 0.4386], ["Si", 0.1667, 0.1667, 0.4386], ["Si", 0.3333, 0.5, 0.4386], ["Si", 0.5, 0.8333, 0.4386], ["Si", 0.5, 0.3333, 0.4386], ["Si", 0.6667, 0.6667, 0.4386], ["Si", 0.8333, 0.0, 0.4386], ["Si", 0.6667, 0.1667, 0.4386], ["Si", 0.8333, 0.5, 0.4386], ["Si", 0.0, 0.8333, 0.4386], ["Si", 0.0, 0.3333, 0.4386], ["C", 1.0, 0.5, 0.4248], ["C", 0.1667, 0.8333, 0.4248], ["C", 0.0, 0.0, 0.4248], ["C", 0.1667, 0.3333, 0.4248], ["C", 0.3333, 0.6667, 0.4248], ["C", 0.3333, 0.1667, 0.4248], ["C", 0.5, 0.5, 0.4248], ["C", 0.6667, 0.8333, 0.4248], ["C", 0.5, 1.0, 0.4248], ["C", 0.6667, 0.3333, 0.4248], ["C", 0.8333, 0.6667, 0.4248], ["C", 0.8333, 0.1667, 0.4248], ["Si", 1.0, 0.5, 0.383], ["Si", 0.1667, 0.8333, 0.383], ["Si", 0.0, 0.0, 0.383], ["Si", 0.1667, 0.3333, 0.383], ["Si", 0.3333, 0.6667, 0.383], ["Si", 0.3333, 0.1667, 0.383], ["Si", 0.5, 0.5, 0.383], ["Si", 0.6667, 0.8333, 0.383], ["Si", 0.5, 1.0, 0.383], ["Si", 0.6667, 0.3333, 0.383], ["Si", 0.8333, 0.6667, 0.383], ["Si", 0.8333, 0.1667, 0.383], ["C", 0.1667, 0.6667, 0.369], ["C", 0.3333, 0.0, 0.369], ["C", 0.1667, 0.1667, 0.369], ["C", 0.3333, 0.5, 0.369], ["C", 0.5, 0.8333, 0.369], ["C", 0.5, 0.3333, 0.369], ["C", 0.6667, 0.6667, 0.369], ["C", 0.8333, 0.0, 0.369], ["C", 0.6667, 0.1667, 0.369], ["C", 0.8333, 0.5, 0.369], ["C", 0.0, 0.8333, 0.369], ["C", 0.0, 0.3333, 0.369], ["H", 0.1667, 0.6667, 0.3454], ["H", 0.3333, 0.0, 0.3454], ["H", 0.1667, 0.1667, 0.3454], ["H", 0.3333, 0.5, 0.3454], ["H", 0.5, 0.8333, 0.3454], ["H", 0.5, 0.3333, 0.3454], ["H", 0.6667, 0.6667, 0.3454], ["H", 0.8333, 0.0, 0.3454], ["H", 0.6667, 0.1667, 0.3454], ["H", 0.8333, 0.5, 0.3454], ["H", 0.0, 0.8333, 0.3454], ["H", 0.0, 0.3333, 0.3454], ["Si", 0.9991, 0.4999, 0.0], ["Si", 0.1658, 0.8313, 0.0017], ["Si", 0.9954, 0.9944, 0.9973], ["Si", 0.1631, 0.3299, 0.998], ["Si", 0.3298, 0.6636, 0.9999], ["Si", 0.3319, 0.1633, 0.9994], ["Si", 0.4986, 0.5017, 0.9997], ["Si", 0.6644, 0.8332, 0.9996], ["Si", 0.4979, 0.9966, 0.0011], ["Si", 0.6647, 0.3346, 0.0022], ["Si", 0.8308, 0.6662, 1.0], ["Si", 0.8314, 0.1693, 0.9977], ["C", 0.1652, 0.6645, 0.0143], ["C", 0.3331, 0.9989, 0.0145], ["C", 0.1635, 0.1626, 0.0118], ["C", 0.3303, 0.4966, 0.0131], ["C", 0.4985, 0.8311, 0.0137], ["C", 0.4972, 0.334, 0.0137], ["C", 0.665, 0.6679, 0.0138], ["C", 0.8314, 0.0014, 0.0118], ["C", 0.6654, 0.1666, 0.0137], ["C", 0.8319, 0.5005, 0.014], ["C", 0.9976, 0.8317, 0.0136], ["C", 0.9979, 0.3315, 0.0129], ["Si", 0.1664, 0.6658, 0.0557], ["Si", 0.3334, 0.9999, 0.0559], ["Si", 0.1658, 0.1655, 0.0546], ["Si", 0.3325, 0.4989, 0.0551], ["Si", 0.4998, 0.8328, 0.0556], ["Si", 0.499, 0.3336, 0.0556], ["Si", 0.6663, 0.6671, 0.0556], ["Si", 0.8332, 0.0007, 0.0547], ["Si", 0.667, 0.1667, 0.0556], ["Si", 0.8333, 0.5005, 0.0557], ["Si", 0.9993, 0.8331, 0.0554], ["Si", 0.9994, 0.3325, 0.055], ["C", 0.1667, 0.5, 0.0694], ["C", 0.3333, 0.8333, 0.0694], ["C", 0.1667, 1.0, 0.0694], ["C", 0.3333, 0.3333, 0.0694], ["C", 0.5, 0.6667, 0.0694], ["C", 0.5, 0.1667, 0.0694], ["C", 0.6667, 0.5, 0.0694], ["C", 0.8333, 0.8333, 0.0694], ["C", 0.6667, 1.0, 0.0694], ["C", 0.8333, 0.3333, 0.0694], ["C", 0.0, 0.6667, 0.0694], ["C", 0.0, 0.1667, 0.0694], ["Si", 0.1667, 0.5, 0.1113], ["Si", 0.3333, 0.8333, 0.1113], ["Si", 0.1667, 1.0, 0.1113], ["Si", 0.3333, 0.3333, 0.1113], ["Si", 0.5, 0.6667, 0.1113], ["Si", 0.5, 0.1667, 0.1113], ["Si", 0.6667, 0.5, 0.1113], ["Si", 0.8333, 0.8333, 0.1113], ["Si", 0.6667, 1.0, 0.1113], ["Si", 0.8333, 0.3333, 0.1113], ["Si", 0.0, 0.6667, 0.1113], ["Si", 0.0, 0.1667, 0.1113], ["C", 0.1667, 0.6667, 0.1252], ["C", 0.3333, 0.0, 0.1252], ["C", 0.1667, 0.1667, 0.1252], ["C", 0.3333, 0.5, 0.1252], ["C", 0.5, 0.8333, 0.1252], ["C", 0.5, 0.3333, 0.1252], ["C", 0.6667, 0.6667, 0.1252], ["C", 0.8333, 0.0, 0.1252], ["C", 0.6667, 0.1667, 0.1252], ["C", 0.8333, 0.5, 0.1252], ["C", 0.0, 0.8333, 0.1252], ["C", 0.0, 0.3333, 0.1252], ["Si", 0.1667, 0.6667, 0.1669], ["Si", 0.3333, 0.0, 0.1669], ["Si", 0.1667, 0.1667, 0.1669], ["Si", 0.3333, 0.5, 0.1669], ["Si", 0.5, 0.8333, 0.1669], ["Si", 0.5, 0.3333, 0.1669], ["Si", 0.6667, 0.6667, 0.1669], ["Si", 0.8333, 0.0, 0.1669], ["Si", 0.6667, 0.1667, 0.1669], ["Si", 0.8333, 0.5, 0.1669], ["Si", 0.0, 0.8333, 0.1669], ["Si", 0.0, 0.3333, 0.1669], ["C", 1.0, 0.5, 0.1807], ["C", 0.1667, 0.8333, 0.1807], ["C", 0.0, 0.0, 0.1807], ["C", 0.1667, 0.3333, 0.1807], ["C", 0.3333, 0.6667, 0.1807], ["C", 0.3333, 0.1667, 0.1807], ["C", 0.5, 0.5, 0.1807], ["C", 0.6667, 0.8333, 0.1807], ["C", 0.5, 1.0, 0.1807], ["C", 0.6667, 0.3333, 0.1807], ["C", 0.8333, 0.6667, 0.1807], ["C", 0.8333, 0.1667, 0.1807], ["Si", 1.0, 0.5, 0.2225], ["Si", 0.1667, 0.8333, 0.2225], ["Si", 0.0, 0.0, 0.2225], ["Si", 0.1667, 0.3333, 0.2225], ["Si", 0.3333, 0.6667, 0.2225], ["Si", 0.3333, 0.1667, 0.2225], ["Si", 0.5, 0.5, 0.2225], ["Si", 0.6667, 0.8333, 0.2225], ["Si", 0.5, 1.0, 0.2225], ["Si", 0.6667, 0.3333, 0.2225], ["Si", 0.8333, 0.6667, 0.2225], ["Si", 0.8333, 0.1667, 0.2225], ["C", 0.1667, 0.6667, 0.2365], ["C", 0.3333, 0.0, 0.2365], ["C", 0.1667, 0.1667, 0.2365], ["C", 0.3333, 0.5, 0.2365], ["C", 0.5, 0.8333, 0.2365], ["C", 0.5, 0.3333, 0.2365], ["C", 0.6667, 0.6667, 0.2365], ["C", 0.8333, 0.0, 0.2365], ["C", 0.6667, 0.1667, 0.2365], ["C", 0.8333, 0.5, 0.2365], ["C", 0.0, 0.8333, 0.2365], ["C", 0.0, 0.3333, 0.2365], ["H", 0.1667, 0.6667, 0.2601], ["H", 0.3333, 0.0, 0.2601], ["H", 0.1667, 0.1667, 0.2601], ["H", 0.3333, 0.5, 0.2601], ["H", 0.5, 0.8333, 0.2601], ["H", 0.5, 0.3333, 0.2601], ["H", 0.6667, 0.6667, 0.2601], ["H", 0.8333, 0.0, 0.2601], ["H", 0.6667, 0.1667, 0.2601], ["H", 0.8333, 0.5, 0.2601], ["H", 0.0, 0.8333, 0.2601], ["H", 0.0, 0.3333, 0.2601], ["O", 0.1618, 0.8298, 0.6418], ["Ga", 0.9946, 0.797, 0.7629], ["O", 0.3053, 0.0239, 0.9043], ["O", 0.9372, 0.267, 0.7911], ["O", 0.8183, 0.1753, 0.9599], ["Hf", 0.5253, 0.1678, 0.8833], ["Ga", 0.5178, 0.1694, 0.662], ["O", 0.4226, 0.4882, 0.8557], ["O", 0.7964, 0.9522, 0.9099], ["O", 0.9774, 0.9726, 0.9616], ["Ga", 0.8437, 0.622, 0.8953], ["Ga", 0.745, 0.8894, 0.8719], ["Hf", 0.1699, 0.8385, 0.9245], ["O", 0.5589, 0.4305, 0.8103], ["O", 0.4872, 0.5313, 0.7446], ["Ga", 0.7778, 0.2519, 0.7726], ["Ga", 0.1879, 0.5316, 0.6681], ["O", 0.5057, 0.0124, 0.6411], ["Ga", 0.3979, 0.3802, 0.8904], ["O", 0.2726, 0.4531, 0.798], ["Ga", 0.505, 0.1661, 0.9472], ["O", 0.1944, 0.204, 0.7031], ["O", 0.5147, 0.3284, 0.9131], ["O", 0.3211, 0.6551, 0.6416], ["O", 0.9792, 0.8074, 0.9111], ["O", 0.0043, 0.5022, 0.6419], ["O", 0.2035, 0.3411, 0.6435], ["O", 0.1034, 0.9939, 0.7616], ["O", 0.5781, 0.445, 0.6966], ["O", 0.6291, 0.1718, 0.8025], ["Ga", 0.0426, 0.2407, 0.707], ["O", 0.9951, 0.5002, 0.9644], ["O", 0.3624, 0.1884, 0.6414], ["O", 0.5648, 0.7865, 0.8545], ["O", 0.1536, 0.32, 0.9624], ["O", 0.9572, 0.6143, 0.8641], ["O", 0.3498, 0.5017, 0.9131], ["Ga", 0.953, 0.2021, 0.829], ["O", 0.6669, 0.8309, 0.7477], ["Ga", 0.8367, 0.8289, 0.9378], ["Ga", 0.4061, 0.7809, 0.8783], ["O", 0.1953, 0.2358, 0.8968], ["O", 0.5488, 0.6556, 0.7982], ["O", 0.0656, 0.6785, 0.7491], ["Ga", 0.3092, 0.507, 0.7312], ["O", 0.5076, 0.002, 0.9642], ["Ga", 0.6672, 0.6743, 0.7291], ["O", 0.7818, 0.38, 0.7443], ["O", 0.8779, 0.5474, 0.6881], ["O", 0.3803, 0.2165, 0.8604], ["Ga", 0.6501, 0.9799, 0.659], ["Ga", 0.0847, 0.5365, 0.8774], ["O", 0.1172, 0.3614, 0.7413], ["Ga", 0.5129, 0.2513, 0.8231], ["Ga", 0.5094, 0.7656, 0.7733], ["Ga", 0.4746, 0.0493, 0.7723], ["O", 0.3327, 0.6624, 0.9643], ["O", 0.7819, 0.7396, 0.8532], ["Ga", 0.1548, 0.0242, 0.8059], ["O", 0.4797, 0.9757, 0.8616], ["Ga", 0.6926, 0.5799, 0.6676], ["O", 0.6507, 0.2864, 0.8531], ["O", 0.5174, 0.4986, 0.643], ["Ga", 0.7021, 0.9866, 0.7233], ["Ga", 0.051, 0.7275, 0.6727], ["O", 0.5725, 0.9262, 0.6945], ["Ga", 0.595, 0.9998, 0.8283], ["Ga", 0.8804, 0.363, 0.9382], ["Ga", 0.6066, 0.2989, 0.718], ["Ga", 0.8987, 0.5583, 0.7283], ["Ga", 0.6533, 0.986, 0.936], ["O", 0.0217, 0.3916, 0.9088], ["O", 0.659, 0.3359, 0.9649], ["O", 0.6604, 0.8327, 0.9615], ["Hf", 0.2789, 0.1178, 0.7342], ["O", 0.5034, 0.8139, 0.9146], ["O", 0.0827, 0.1526, 0.8107], ["O", 0.0456, 0.8644, 0.6982], ["O", 0.6635, 0.0869, 0.7512], ["Hf", 0.3554, 0.3343, 0.6723], ["O", 0.8142, 0.6617, 0.9635], ["Ga", 0.4606, 0.6514, 0.9399], ["O", 0.4901, 0.2173, 0.7508], ["O", 0.0959, 0.9617, 0.8504], ["O", 0.7382, 0.7431, 0.6915], ["O", 0.6824, 0.2302, 0.6893], ["O", 0.81, 0.1629, 0.6432], ["O", 0.3274, 0.9473, 0.743], ["O", 0.1722, 0.8314, 0.9661], ["O", 0.3471, 0.6829, 0.7475], ["O", 0.4861, 0.8965, 0.7955], ["O", 0.6256, 0.1382, 0.9182], ["O", 0.2603, 0.6378, 0.8542], ["Ga", 0.1269, 0.2873, 0.7785], ["O", 0.6685, 0.8393, 0.6409], ["Ga", 0.8493, 0.3551, 0.6663], ["O", 0.5119, 0.517, 0.9625], ["Ga", 0.1629, 0.3536, 0.924], ["O", 0.3461, 0.158, 0.9635], ["O", 0.8167, 0.6632, 0.7472], ["O", 0.2887, 0.2703, 0.7642], ["O", 0.4117, 0.1773, 0.6948], ["O", 0.6743, 0.3374, 0.6409], ["Ga", 0.9672, 0.7679, 0.8421], ["Ga", 0.2452, 0.7615, 0.7294], ["Ga", 0.2603, 0.4811, 0.8372], ["O", 0.3172, 0.4929, 0.6916], ["O", 0.3531, 0.0864, 0.8039], ["O", 0.0142, 0.3678, 0.6859], ["O", 0.2042, 0.7036, 0.9021], ["O", 0.0185, 0.8132, 0.8038], ["O", 0.7836, 0.0458, 0.8431], ["Ga", 0.2054, 0.0865, 0.8789], ["O", 0.8436, 0.6722, 0.6417], ["O", 0.18, 0.6785, 0.6931], ["Ga", 0.9209, 0.9156, 0.6812], ["O", 0.6948, 0.6439, 0.9127], ["Ga", 0.6576, 0.491, 0.9407], ["Ga", 0.5879, 0.6294, 0.836], ["Ga", 0.4436, 0.4468, 0.7826], ["O", 0.0675, 0.3707, 0.8499], ["O", 0.9864, 0.9978, 0.6447], ["O", 0.8041, 0.4638, 0.9178], ["O", 0.8884, 0.0506, 0.7062]]}, "definitions": "The barrier for holes is the channel's valence edge less the insulator's, and that for electrons is the insulator's conduction edge less the channel's. By our own rule, the glass's valence edge passes over one filled level for every 20 anions, which in oxides usually puts it 0.2 to 0.7 eV under the highest, and with nitrogen can put it further. Its conduction edge passes over up to as many empty levels that are spread over fewer than ten atoms.", "run_times": ["r²SCAN and HSE06 on the channel's crystal (8 atoms): 8 s on 16 vCPUs (Intel Xeon).", "melt, quench and vibrations of the glass with PET-MAD, 6 runs (120 atoms): 2,593 to 2,874 s each on 4 vCPUs (AMD EPYC).", "r²SCAN relaxation of the glass in the DFT code, 6 runs (120 atoms): 208 to 909 s each on 16 vCPUs (AMD EPYC, Intel Xeon).", "levels of the glass in the DFT code, once with HSE06 and twice with dielectric-dependent PBE0, 6 runs (120 atoms): 415 to 1,217 s each on 16 vCPUs (AMD EPYC, Intel Xeon).", "melt and quench of the insulator on the channel with PET-MAD, 10 runs (292 atoms): 1,308 to 3,295 s each on 16 vCPUs (AMD EPYC).", "r²SCAN relaxation of the stack in the DFT code, 10 runs (388 atoms): 197 to 800 s each on 16 vCPUs (AMD EPYC, Intel Xeon)."]}